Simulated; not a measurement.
{"material": "amorphous B₀.₉Y₀.₁O₁.₅ on InSb", "family": "amorphous insulators on silicon, germanium and other cubic channels", "design": {"channel": "InSb", "host": "B", "guest": "Y", "share": 0.1, "nitrogen": 0}, "what": "band alignment of amorphous B₀.₉Y₀.₁O₁.₅ and InSb(001), as the mean of 10 stacks", "method": "A stack is periodic, with two abrupt interfaces on InSb(001), and has no native oxide, interlayer, hydrogen or fixed charge. Both of the channel's faces end in In. The insulator has just enough extra anions to take the electrons of the faces' cut bonds. The insulator was melted and quenched between the faces by the learned potential PET-MAD, with every mass set to 25 u, under restraints that keep the channel whole, its back bonds free of anions, the anions apart and the film unpolarised. Then r²SCAN relaxed it for up to about eight steps at one k-point, with the channel's inner planes held, and lined up the two sides by the potentials at their atoms. The insulator's edges are medians over 6 cells of the glass alone, which PET-MAD quenched and r²SCAN relaxed. They are from PBE0 with 1/ε∞ of exact exchange, in one snapshot of PET-MAD's zero-point and 300 K vibrations. The channel's edges are HSE06's at r²SCAN's lattice, with the valence edge raised as spin–orbit coupling raises r²SCAN's. The code is our DFT code, but for the channel's lattice and spin–orbit shift and the glass's ε∞, which are VASP's. The optical permittivity is from r²SCAN in VASP.", "check_against_measurements": {"summary": "This method failed its check, against internal photoemission from one group on 12 channels and photoemission from seven groups on silicon. Between channels, a change in the insulator's conduction edge over the channel's valence edge was 0.68 eV off (root mean square), where 0.5 was allowed and predicting no change gives 0.70. A change of insulator was 0.69 eV off for electrons, against 0.64, and 0.87 for holes, against 0.92. Without silica, both were about twice as far off as predicting no change. Against internal photoemission, the conduction edges of insulators other than silica lay 0.5 eV too low on silicon, on average, and 0.5 eV too high on germanium. Barriers for holes were 0.7 eV too high on average, and Al₂O₃'s and HfO₂'s on silicon 0.9 to 2.3 eV too high. Nine of the alloy channels weren't compared, SiGe among them. The channel's gap, which the barrier for electrons subtracts, is unchecked, as are the density, the permittivity and the bonds.", "properties": {}}, "caveats": ["The potential feels no long-range field, and it sets where the ions near the interface end up, and so the interface's dipole. Melting eight pairs again in r²SCAN moved their mean barriers by up to 0.7 eV, and the standard errors leave that out.", "A stack has a gap if r²SCAN gives it over 0.3 eV at its one k-point. The others are averaged in, and the mean is unsound if they are the majority.", "By our own rule, a cell is partly crystallised if its cations' strongest Bragg peak is over half a perfect crystal's. Glassy ones have 0.15 to 0.4 of it, and some lie between.", "The hybrid's gaps of these glasses can miss those of real films by about 2 eV either way. Silica's is 9.9 eV against a measured 8.9 (Afanas'ev and Stesmans, 2000)."], "caution": "Some of these results are doubtful; see the notes after them.", "percent_of_stacks_with_a_gap": 100.0, "channel_gap_ev": 0.017, "values": {"electron_barrier_ev": 4.911, "hole_barrier_ev": 4.281, "insulator_gap_ev": 9.209, "density_g_cm3": 2.033, "optical_permittivity": 2.194}, "standard_errors_of_sampling": {"electron_barrier_ev": 0.186, "hole_barrier_ev": 0.207, "insulator_gap_ev": 0.206, "density_g_cm3": 0.064, "optical_permittivity": 0.052}, "standard_deviation_between_stacks_ev": 0.503, "with_the_glass_edges_from": {"r2scan": {"electron_barrier_ev": 3.92, "hole_barrier_ev": 1.753}, "hse06": {"electron_barrier_ev": 4.137, "hole_barrier_ev": 2.602}, "dielectric_dependent_pbe0_at_rest": {"electron_barrier_ev": 5.088, "hole_barrier_ev": 4.426}}, "partly_crystallised_but_counted_with_the_rest": {"stacks": "0 of 10", "cells_of_the_glass": "0 of 6"}, "definitions": "The barrier for holes is the channel's valence edge less the insulator's, and that for electrons is the insulator's conduction edge less the channel's. By our own rule, the glass's valence edge passes over one filled level for every 20 anions, which in oxides usually puts it 0.2 to 0.7 eV under the highest, and with nitrogen can put it further. Its conduction edge passes over up to as many empty levels that are spread over fewer than ten atoms.", "notes_on_the_results": {"caveats": ["The channel has next to no gap in this calculation, and any that the real one has would lower the barrier for electrons."]}, "run_times": ["r²SCAN and HSE06 on the channel's crystal in our DFT code (8 atoms): 59 s on 16 vCPUs (AMD EPYC).", "melt, quench and vibrations of the glass with PET-MAD, 6 runs (125 atoms): 1,963 to 2,619 s each on 4 vCPUs (AMD EPYC).", "r²SCAN relaxation of the glass in our DFT code, 6 runs (125 atoms): 328 to 1,206 s each on 16 vCPUs (Intel Xeon).", "levels of the glass in our DFT code, once with HSE06 and twice with dielectric-dependent PBE0, 6 runs (125 atoms): 418 to 707 s each on 16 vCPUs (Intel Xeon).", "melt and quench of the insulator on the channel with PET-MAD, 10 runs (325 atoms): 1,484 to 2,326 s each on 16 vCPUs (AMD EPYC, Intel Xeon).", "r²SCAN relaxation of the stack in our DFT code, 10 runs (325 atoms): 506 to 1,696 s each on 16 vCPUs (AMD EPYC, Intel Xeon)."]}